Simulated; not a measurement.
{"formula": "Cr5B3", "space_group": "I4/mcm", "property": "relaxed structure and ground state", "method": {"name": "r²SCAN-L", "program": "VASP 6.6.1", "in_general": "The crystal is relaxed with density functional theory in VASP, a plane-wave PAW code, using r²SCAN-L, a meta-GGA functional that takes the density's Laplacian in place of the orbitals' kinetic energy, with spin. DFT starts from a learned potential's guess (PET-MAD or PET-OMat) where that lies near the starting structure, and from the starting structure too where the guess goes far. A few collinear magnetic orders are tried wherever a moment survives, and the relaxation keeps the starting symmetry unless such an order lowers it. All this is at 0 K, for perfectly ordered crystals, without zero-point energy, spin–orbit coupling, a Hubbard U or long-range dispersion forces. VASP gives the energies, forces and stresses, and our own optimiser moves the atoms and the cell, with the stress corrected for the finite cutoff. With moments it converges badly in VASP at these settings. In our tests on 16 small magnets a tenth of its runs failed, and only four crystals had a result after four or more hours on 16 CPUs. Four elements that it doesn't take here converged in it to energies that seem too low by over 0.1 eV per atom, and a compound could do the same.", "caveats": ["In our tests this functional took one or more elements, which it isn't run on, to energies that seem too low by over 0.1 eV per atom. A compound could do the same."]}, "values": {"volume_Å3_per_atom": 9.11, "density_g_per_cm3": 6.66, "band_gap_eV": 0.0, "magnetic_order": "none"}, "structure": {"cell": {"a": 5.422, "c": 9.915}, "sites": [["Cr", "4c", 0, 0, 0], ["Cr", "16l", 0.1712, 0.6712, 0.1461], ["B", "4a", 0, 0, 0.25], ["B", "8h", 0.3819, 0.8819, 0]], "relaxed_in": "r²SCAN-L", "starting_structure": "a calculated one from the Materials Project", "before_relaxation": {"space_group": "I4/mcm", "cell": {"a": 5.41, "c": 9.864}, "sites": [["Cr", "4c", 0, 0, 0], ["Cr", "16l", 0.1711, 0.6711, 0.146], ["B", "4a", 0, 0, 0.25], ["B", "8h", 0.3819, 0.8819, 0]]}}, "notes_on_the_results": {"notes": ["Relaxed Cr₅B₃: space group I4/mcm, 16 atoms in the primitive cell, 9.11 Å³ per atom, 6.66 g/cm³", "Neighbours: Cr1 has 6 B (4 at 2.17 and 2 at 2.48 Å) and 8 Cr at 2.48 Å [CrB₆ octahedron, uneven bonds]. Cr2 has 5 B (2 at 2.15, 1 at 2.17 and 2 at 2.26 Å) and 11 Cr at 2.39 to 2.90 Å. B1 has 10 Cr (8 at 2.26 and 2 at 2.48 Å). B2 has 1 B at 1.81 Å and 8 Cr (4 at 2.15 and 4 at 2.17 Å).", "Formation energy: −0.340 eV per atom, from antiferromagnetic bcc Cr (space group Im-3m) and α-rhombohedral B (space group R-3m).", "Magnetism: no moments. No lower state came from starting with parallel or opposed spins.", "Band gap (r²SCAN-L): none, so it is a metal. The density of states at the Fermi level, averaged over about 0.1 eV, is 0.75 per eV per atom."]}, "run_times": {"this_calculation": ["The learned potential PET-OMat, first guess at the structure, which DFT may not use (16 atoms): 9 s on 4 vCPUs (AMD EPYC).", "VASP, r²SCAN-L single point, 8 runs (16 atoms, light settings): from 2.9 min (32 k-points, spin-polarised) to 25 min (200 k-points, spin-polarised) on 4 vCPUs, summing to 93 min.", "VASP, r²SCAN-L single point, 11 runs: from 3.0 min (16 atoms, 392 k-points) to 25 min (32 atoms, 100 k-points, spin-polarised, light settings) on 16 vCPUs, summing to 1.8 h.", "The learned potential PET-OMat, finite-difference Hessian to precondition DFT's relaxation, 2 runs (16 atoms): 7 to 9 s each on 4 vCPUs.", "VASP, r²SCAN-L relaxation, 2 runs (16 atoms): 8.7 min (147 k-points, 4 steps) and 8.8 min (392 k-points, 3 steps) on 16 vCPUs (AMD EPYC).", "VASP, r²SCAN-L single point with band energies (16 atoms, 288 k-points, bands at 90 k-points): 6.7 min on 16 vCPUs (Intel Xeon).", "Together these used 42 vCPU-hours."]}}